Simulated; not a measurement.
{"formula": "Y2RuCu3Ga4", "space_group": "P-4m2", "property": "optical response and colour of a metal", "method": {"name": "r²SCAN", "program": "dft", "known_error": "In our tests on 21 metals, its reflectance near 633 nm missed the measured one by 4 percentage points in the median, but by 19 to 28 in copper, TiN and AuAl₂, and in an earlier test by 38 in VN."}, "notes": ["The spectrum is that of independent particles, without local fields or spin–orbit coupling. The free electrons' damping isn't calculated, but taken as 0.1 eV. The transitions between bands are smeared by 0.1 eV, and their lifetimes, which would smooth peaks and dips, are left out.", "A reflectance is a flat surface's at normal incidence, and the colour is that of its mirror reflection in daylight. They and ε are means over polarisations. The film is free-standing and has that mean ε, and the sunlight is AM1.5G. The sphere is far smaller than the wavelength, and a value for a range is a mean over photon energy.", "r²SCAN puts the filled d bands of Cu too high, so any transitions from them begin too low, in a true metal by some tenths of an eV.", "The lowest plasmon is taken as the first energy at which ε₁ rises through zero with an ε₂ under 2, or under 5 if that zero is sharp. The strongest peak of energy loss can lie far higher. Over 8 eV ε₁ often grazes zero, so the plasmon can be many eV wide, and another zero could have counted. Its energy hasn't been tested against measurement."], "structure": {"cell": {"a": 4.045, "c": 10.33}, "sites": [["Y", "2g", 0, 0.5, 0.2536], ["Ru", "1a", 0, 0, 0], ["Cu", "1b", 0.5, 0.5, 0], ["Cu", "2g", 0, 0.5, 0.6342], ["Ga", "1c", 0.5, 0.5, 0.5], ["Ga", "1d", 0, 0, 0.5], ["Ga", "2g", 0, 0.5, 0.8654]], "relaxed_in": "r²SCAN", "starting_structure": "a calculated one from the Alexandria database"}, "values": {"unscreened_plasma_energy_of_free_electrons_eV": 4.08, "least_unscreened_plasma_energy_over_polarisations_eV": 2.36, "polarisation_of_plasmon_and_onset": "across c", "lowest_plasmon_eV": 14.45, "interband_onset_eV": null, "reflectance_percent": {"450 nm": 52, "550 nm": 54, "633 nm": 60, "650 nm": 62}, "permittivity_at_633_nm": {"ε1": -7.0, "ε2": 14}, "interband_ε2": {"0.5 eV": 79, "0.75 eV": 75, "1 eV": 42, "1.25 eV": 30, "1.5 eV": 23, "2 eV": 14, "3 eV": 9.4, "5 eV": 8.4}, "plasmonic_quality_−ε1/ε2_at_633_nm": 0.49, "colour_CIELAB": {"L*": 78, "a*": 4, "b*": 2, "C*": 5}, "sunlight_absorbed_by_an_opaque_piece_percent": 37, "daylight_through_a_10_nm_film_percent": 31, "width_of_hyperbolic_range_eV": 0.0, "absorption_of_a_small_sphere_in_water_um2_per_um3": {"400 to 700 nm": 21, "700 to 1350 nm": 4.7}, "mean_interband_ε2_from_800_to_2500_nm": 48}, "ground_state": {"method": "r²SCAN", "program": "dft", "energy_above_hull_meV_per_atom": 15, "magnetic_order": "none"}, "notes_on_the_results": {"notes": ["The free electrons' plasma energy is 4.08 eV (4.7 across c and 2.4 along c). The plasmon is given for light polarised across c, where the crystal conducts best. With the transitions between bands, the lowest plasmon lies at 14.45 eV, where that polarisation's ε₁ rises through zero and ε₂, with the free electrons' part, is 0.64.", "For light polarised across c, the ε₂ of the transitions between bands is already over 1 at 0.3 eV, the lowest energy that is looked at, so no onset is given. A clear window, in which it stays under 1 just above the plasmon, is looked for only where the plasmon lies under 5 eV.", "At 633 nm, depending on the polarisation, it reflects 61% across c and 57% along c, a contrast of 4 points.", "The absorption of a small sphere of it in water has no strong, clear peak between 0.5 and 5 eV, but rises to 61 μm² per μm³ by 5 eV. The sphere's plasmon needs ε₁ near −3.5 and a small ε₂.", "From 3.06 eV to 4.53 eV, ε₁ is negative for one polarisation and positive for another, and that is the widest of several such stretches. But to count as hyperbolic it has to be larger in size than ε₂ in both, and no such range is 0.05 eV wide. Within that stretch it comes nearest at 3.26 eV, where ε is −1.8 + 8.5i across c and 1.9 + 8.7i along c."]}, "run_times": {"this_property": ["r²SCAN single point with independent-particle optics (10 atoms, 384 k-points, 192-point k-mesh for the optics, 142 bands, k·p interpolation between the k-points): 87 s on 4 vCPUs (AMD EPYC)."]}}